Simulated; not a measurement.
{"material": "amorphous SiO₂/largely crystalline HfO₂ with an oxide layer of 75% Nb and 25% Ac", "family": "dipole layers between amorphous silica and largely crystalline hafnia", "design": {"dopant": "Ac", "codopant": "Nb", "share": 75}, "added_cations_1e14_per_cm2": {"Ac": 1.81, "Nb": 5.44}, "method": "Learned potentials made this structure. NEP89 quenched the two films, and PET-MAD relaxed them, and then, with every mass set to 25 u, melted the middle of the stack at 5000 K, held it at 3200 K for 4.5 ps, cooled it to 1400 K in 9 ps and then to 100 K, and relaxed it. r²SCAN at 500 eV (PAW, Γ point, dipole correction) then relaxed it for up to 12 steps, towards 0.12 eV/Å. Atoms tagged 0 stayed where the potentials put them, and those tagged 2 moved as one body. The undoped stacks' and crystalline oxides' values were calculated beforehand in the DFT code, with the same PAW files. A threshold shift is the vacuum step of a blank, which is the same stack with a layer of HfO₂, less this stack's.", "check_against_measurements": "This method missed its check: for six elements, differences between mean shifts were 0.32 V off, where 0.25 was allowed and predicting no change gives 0.44. That supports a large change's direction, and not its size. The other quantities are unchecked. No measured shift was compared for Ac. No measured shift was compared for Nb.", "limits": "There is no silicon channel, gate metal or fixed charge, and the layer was put at the interface by hand. The potentials have no explicit long-range electrostatics. PET-MAD's energies favour large dipoles more than r²SCAN's do, so it probably exaggerates differences between layers. The slab's free faces can set its gap. The melt's height is fixed by an assumed volume for each oxide, which the added thickness mostly repeats.", "note": "This is one small glass. Its step scatters from glass to glass by 0.6 to 1.2 V, depending on the layer, so only the mean of many is a prediction. A state's shares are as the DFT code divides it among the atoms, and another division would give other shares.", "zero_of_the_shifts": "The blank only adds HfO₂ to HfO₂, which should shift nothing, yet its vacuum step lies 0.26 ± 0.05 V from that of the stack with no layer, for an unknown cause. So the zero of these shifts is unsure by about that much, and those from the blank were mostly more negative than the measured ones. This layer's mean shift is negative from the blank and positive from the stack with no layer, so the calculation doesn't show which way it moves a threshold.", "threshold_shift_of_all_cells_V": {"mean": -0.181, "standard_error": 0.074, "cells": 128, "mean_from_the_stack_with_no_layer": 0.084}, "r2SCAN": {"vacuum_step_hafnia_less_silica_eV": -1.032, "slab_gap_eV": 3.374, "highest_filled_state_shares": {"O": 0.95, "Si": 0.0, "Hf": 0.05, "Nb": 0.0, "Ac": 0.0}, "lowest_empty_state_shares": {"O": 0.31, "Si": 0.01, "Hf": 0.02, "Nb": 0.65, "Ac": 0.0}, "threshold_shift_V": 0.081, "largest_force_left_eV_per_angstrom": 0.12, "dopants": {"Ac": {"effective_coordination_number": 5.75, "oxygen_bond_angstrom": 2.541, "share_of_its_oxygens_on_Si": 0.09, "share_of_its_oxygens_on_Hf": 0.64}, "Nb": {"effective_coordination_number": 4.6, "oxygen_bond_angstrom": 1.907, "share_of_its_oxygens_on_Si": 0.24, "share_of_its_oxygens_on_Hf": 0.52}}, "Si_O_Si_bridges": 43, "oxygens_on_one_Si": 10, "O_O_bonds": 0}, "structure_from_the_learned_potentials": {"cell_angstrom": [10.5, 10.5, 30.0], "elements": "O O O O Si O O Si O O O Si O O Si O O Si O O O O O O O O O O Si O Si O Si O O Si O Si O O O O Si O Si O O Si O O Si Si Si O O Si O O O O O Si Si O Si Si O Si Si Si O O O O O O O O O O Hf Hf Hf Hf Hf O Hf O O Hf Hf O O O O O O O O Hf O O O Hf Hf O Hf O O Hf Hf O Hf O O Hf O O O O O O Hf O O Hf Hf Hf O O Hf Hf Hf O Hf O O O O O O O O O O Nb O O O Nb O Nb Ac Nb O Ac O O O O O O O O Nb O O O Nb O", "tags": "01000010101100001000110010110110011101110110101010101000111111100011011021212121222121112212122222112212122111122221211112211211211122221111122111111111111111111111111111", "positions_angstrom": [[1.927, 1.31, 7.835], [7.798, 8.852, 13.011], [3.949, 4.829, 6.064], [0.362, 1.265, 5.714], [1.901, 1.433, 6.202], [4.692, 8.739, 5.58], [0.445, 3.138, 19.647], [2.369, 4.428, 6.194], [8.944, 9.317, 16.213], [0.579, 6.617, 7.638], [1.204, 9.494, 12.114], [7.007, 7.504, 13.69], [9.398, 4.539, 7.415], [5.057, 4.369, 8.264], [8.849, 8.543, 6.259], [2.846, 0.21, 5.688], [2.422, 7.99, 10.408], [0.757, 1.27, 8.951], [10.086, 7.746, 5.538], [2.122, 8.178, 6.059], [9.096, 0.117, 11.836], [8.72, 3.484, 14.089], [7.41, 8.107, 5.627], [7.438, 3.297, 8.64], [4.934, 3.481, 10.52], [5.612, 6.641, 6.873], [4.92, 7.822, 9.591], [4.101, 6.076, 11.335], [5.364, 5.053, 6.834], [9.061, 5.444, 12.307], [3.85, 4.43, 11.336], [6.166, 9.104, 7.698], [8.04, 3.655, 7.163], [2.41, 4.259, 10.632], [0.098, 4.934, 9.754], [8.852, 8.114, 9.456], [9.86, 1.13, 8.147], [9.304, 7.89, 15.511], [10.256, 0.546, 14.348], [0.649, 2.41, 10.033], [2.357, 2.89, 5.64], [7.788, 9.16, 10.157], [7.844, 5.858, 11.32], [6.804, 4.389, 6.352], [0.872, 3.847, 10.708], [1.598, 4.3, 7.649], [4.394, 8.828, 11.932], [5.981, 8.136, 6.39], [4.162, 0.942, 12.62], [1.528, 5.65, 5.439], [4.824, 10.411, 11.581], [9.491, 1.085, 6.56], [6.121, 3.939, 9.473], [8.904, 10.156, 6.108], [3.611, 9.394, 7.886], [0.962, 7.053, 6.12], [3.756, 3.876, 12.825], [10.305, 8.32, 10.149], [8.35, 6.706, 10.039], [1.213, 10.406, 9.713], [6.986, 4.734, 10.596], [7.712, 9.814, 11.632], [3.951, 7.621, 10.879], [8.875, 8.168, 7.834], [4.966, 9.235, 8.777], [0.256, 5.11, 8.153], [6.84, 6.61, 12.361], [9.789, 4.355, 13.282], [3.306, 9.262, 6.286], [1.204, 9.039, 10.521], [4.824, 10.422, 9.914], [8.444, 2.309, 6.34], [2.602, 6.561, 24.499], [2.632, 0.153, 20.87], [2.598, 1.312, 24.502], [5.869, 8.016, 20.258], [6.099, 9.001, 24.558], [9.652, 0.403, 20.825], [4.347, 1.351, 22.548], [0.821, 5.67, 18.868], [9.6, 5.19, 23.028], [4.35, 2.604, 24.132], [0.851, 7.853, 24.129], [4.489, 2.536, 14.091], [7.848, 7.854, 24.129], [10.43, 0.472, 18.286], [1.099, 1.316, 20.316], [7.766, 0.18, 18.952], [7.849, 1.354, 22.547], [0.85, 2.603, 24.13], [7.309, 3.072, 15.486], [2.6, 9.002, 24.561], [3.471, 1.072, 15.487], [0.851, 4.075, 22.741], [0.846, 1.353, 22.546], [2.6, 3.753, 24.559], [9.598, 6.558, 24.5], [7.847, 6.604, 22.545], [5.608, 7.687, 14.443], [6.091, 4.178, 19.144], [6.098, 6.56, 24.499], [9.6, 3.749, 24.553], [2.597, 5.4, 20.863], [2.602, 10.44, 23.033], [9.5, 9.42, 19.337], [6.099, 1.311, 24.502], [6.1, 5.19, 23.028], [2.713, 7.876, 20.304], [5.949, 2.653, 20.557], [7.822, 6.832, 20.448], [4.244, 1.469, 20.262], [7.849, 9.327, 22.742], [6.1, 10.44, 23.032], [9.6, 8.998, 24.553], [6.1, 3.752, 24.556], [7.62, 1.49, 20.5], [4.348, 6.601, 22.542], [2.366, 1.521, 18.496], [9.7, 8.045, 20.813], [4.214, 3.2, 18.873], [9.512, 5.48, 20.86], [4.349, 4.075, 22.742], [4.349, 7.852, 24.13], [0.848, 1.929, 16.116], [6.426, 3.995, 17.099], [7.85, 2.604, 24.13], [4.292, 6.749, 20.424], [9.488, 4.452, 19.07], [4.35, 9.325, 22.743], [4.55, 5.725, 18.691], [2.36, 4.046, 19.373], [0.945, 6.992, 20.423], [9.601, 10.44, 23.03], [0.854, 9.326, 22.743], [2.6, 5.19, 23.029], [7.849, 4.076, 22.74], [6.067, 0.156, 20.915], [7.992, 8.226, 18.99], [2.606, 2.666, 20.825], [1.101, 9.543, 16.105], [8.542, 1.618, 16.415], [9.6, 1.308, 24.502], [0.849, 6.601, 22.545], [3.579, 3.522, 15.645], [0.316, 3.671, 12.218], [6.214, 9.464, 18.981], [3.49, 8.651, 17.088], [6.112, 8.728, 17.331], [0.716, 8.417, 18.747], [10.18, 9.758, 13.149], [5.867, 4.067, 14.487], [0.632, 5.205, 16.306], [5.117, 9.82, 15.553], [1.755, 8.199, 17.099], [2.21, 6.462, 16.27], [4.775, 5.608, 16.103], [6.139, 1.538, 14.94], [8.087, 3.048, 19.351], [9.622, 4.41, 17.022], [4.896, 0.279, 18.651], [8.02, 7.06, 14.921], [1.858, 4.02, 17.301], [10.243, 7.017, 16.5], [7.741, 5.572, 18.912], [2.549, 2.17, 16.73], [0.29, 4.974, 14.476], [6.414, 0.173, 11.875], [6.102, 5.458, 20.887], [9.985, 0.552, 16.444], [10.166, 8.162, 14.139]]}, "structure_after_r2SCAN": {"cell_angstrom": [10.5, 10.5, 30.0], "elements": "O O O O Si O O Si O O O Si O O Si O O Si O O O O O O O O O O Si O Si O Si O O Si O Si O O O O Si O Si O O Si O O Si Si Si O O Si O O O O O Si Si O Si Si O Si Si Si O O O O O O O O O O Hf Hf Hf Hf Hf O Hf O O Hf Hf O O O O O O O O Hf O O O Hf Hf O Hf O O Hf Hf O Hf O O Hf O O O O O O Hf O O Hf Hf Hf O O Hf Hf Hf O Hf O O O O O O O O O O Nb O O O Nb O Nb Ac Nb O Ac O O O O O O O O Nb O O O Nb O", "tags": "01000010101100001000110010110110011101110110101010101000111111100011011021212121222121112212122222112212122111122221211112211211211122221111122111111111111111111111111111", "positions_angstrom": [[1.927, 1.31, 7.835], [8.055, 8.896, 12.911], [3.949, 4.829, 6.064], [0.362, 1.265, 5.714], [1.901, 1.433, 6.202], [4.692, 8.739, 5.58], [0.634, 3.01, 19.371], [2.369, 4.428, 6.194], [9.101, 9.277, 16.203], [0.579, 6.617, 7.638], [1.25, 9.497, 12.054], [7.182, 7.589, 13.593], [9.398, 4.539, 7.415], [5.057, 4.369, 8.264], [8.849, 8.543, 6.259], [2.846, 0.21, 5.688], [2.412, 7.946, 10.337], [0.757, 1.27, 8.951], [10.086, 7.746, 5.538], [2.122, 8.178, 6.059], [9.141, 0.209, 11.682], [8.891, 3.439, 13.952], [7.41, 8.107, 5.627], [7.438, 3.297, 8.64], [4.974, 3.483, 10.533], [5.612, 6.641, 6.873], [4.923, 7.82, 9.57], [4.128, 6.094, 11.324], [5.364, 5.053, 6.834], [9.141, 5.437, 12.225], [3.87, 4.453, 11.3], [6.166, 9.104, 7.698], [8.04, 3.655, 7.163], [2.487, 4.277, 10.494], [0.122, 4.936, 9.746], [8.871, 8.101, 9.441], [9.86, 1.13, 8.147], [9.446, 7.877, 15.43], [10.251, 0.522, 14.229], [0.681, 2.414, 10.019], [2.357, 2.89, 5.64], [7.793, 9.139, 10.108], [7.917, 5.857, 11.259], [6.804, 4.389, 6.352], [0.96, 3.86, 10.648], [1.598, 4.3, 7.649], [4.331, 8.86, 11.868], [5.981, 8.136, 6.39], [4.197, 1.033, 12.437], [1.528, 5.65, 5.439], [4.842, 10.408, 11.523], [9.491, 1.085, 6.56], [6.136, 3.948, 9.472], [8.904, 10.156, 6.108], [3.611, 9.394, 7.886], [0.962, 7.053, 6.12], [3.716, 3.928, 12.787], [10.305, 8.31, 10.165], [8.397, 6.661, 9.942], [1.203, 10.382, 9.662], [7.007, 4.742, 10.59], [7.787, 9.863, 11.545], [3.939, 7.624, 10.846], [8.875, 8.168, 7.834], [4.966, 9.235, 8.777], [0.256, 5.11, 8.153], [6.972, 6.708, 12.266], [9.919, 4.377, 13.19], [3.306, 9.262, 6.286], [1.222, 9.024, 10.482], [4.89, 10.445, 9.866], [8.444, 2.309, 6.34], [2.755, 6.403, 24.22], [2.786, 0.003, 20.577], [2.751, 1.154, 24.223], [6.055, 7.846, 20.094], [6.253, 8.843, 24.278], [9.791, 0.239, 20.578], [4.5, 1.193, 22.268], [0.954, 5.582, 18.588], [9.754, 5.032, 22.748], [4.503, 2.446, 23.853], [1.004, 7.695, 23.85], [4.622, 2.545, 13.902], [8.002, 7.696, 23.85], [10.612, 0.431, 18.146], [1.245, 1.17, 20.029], [7.921, 0.021, 18.677], [8.002, 1.196, 22.268], [1.003, 2.445, 23.851], [7.434, 3.046, 15.276], [2.754, 8.844, 24.282], [3.563, 1.043, 15.214], [1.005, 3.917, 22.462], [0.999, 1.194, 22.266], [2.754, 3.594, 24.28], [9.752, 6.4, 24.22], [8.0, 6.445, 22.266], [5.778, 7.854, 14.289], [6.237, 4.037, 18.884], [6.251, 6.402, 24.22], [9.753, 3.591, 24.274], [2.75, 5.268, 20.602], [2.756, 10.282, 22.754], [9.652, 9.292, 19.07], [6.253, 1.153, 24.223], [6.253, 5.032, 22.749], [2.887, 7.735, 20.053], [6.074, 2.465, 20.231], [7.985, 6.681, 20.192], [4.377, 1.291, 19.905], [8.003, 9.168, 22.462], [6.253, 10.282, 22.753], [9.754, 8.84, 24.274], [6.254, 3.594, 24.277], [7.756, 1.322, 20.218], [4.501, 6.443, 22.263], [2.592, 1.346, 18.238], [9.837, 7.9, 20.54], [4.353, 3.055, 18.562], [9.693, 5.332, 20.604], [4.503, 3.916, 22.463], [4.503, 7.694, 23.85], [0.988, 1.9, 15.946], [6.574, 3.948, 16.872], [8.004, 2.446, 23.851], [4.451, 6.605, 20.175], [9.644, 4.3, 18.829], [4.503, 9.166, 22.464], [4.701, 5.58, 18.454], [2.539, 3.916, 19.128], [1.101, 6.873, 20.162], [9.755, 10.282, 22.751], [1.007, 9.168, 22.464], [2.754, 5.031, 22.75], [8.003, 3.918, 22.461], [6.194, -0.021, 20.619], [8.136, 8.088, 18.749], [2.786, 2.514, 20.539], [1.244, 9.557, 15.948], [8.658, 1.601, 16.281], [9.753, 1.15, 24.223], [1.002, 6.443, 22.266], [3.812, 3.469, 15.52], [0.475, 3.704, 12.169], [6.396, 9.247, 18.768], [3.614, 8.629, 16.944], [6.156, 8.358, 17.213], [0.907, 8.353, 18.564], [10.178, 9.743, 13.023], [6.037, 4.06, 14.23], [0.784, 5.186, 16.177], [5.297, 9.896, 15.586], [1.896, 8.184, 16.897], [2.361, 6.443, 16.072], [4.932, 5.673, 15.89], [6.266, 1.531, 14.741], [8.257, 2.904, 19.14], [9.763, 4.33, 16.792], [5.173, 0.155, 18.258], [8.15, 7.075, 14.823], [2.022, 3.953, 17.074], [10.382, 6.984, 16.398], [7.913, 5.432, 18.67], [2.734, 2.124, 16.508], [0.404, 5.047, 14.348], [6.43, 0.073, 11.891], [6.257, 5.283, 20.624], [10.123, 0.564, 16.3], [10.295, 8.175, 14.066]]}, "run_times": ["melt and quench of 2 cells with the learned potential PET-MAD, 64 runs (170 atoms): 3,037 to 6,193 s each on 4 vCPUs (AMD EPYC, Intel Xeon).", "r²SCAN relaxation, 128 runs (170 atoms): 350 to 2,711 s each on 16 vCPUs (AMD EPYC, Intel Xeon).", "HSE06 single point, 4 runs (170 atoms): 1,071 to 3,193 s each on 16 vCPUs (AMD EPYC, Intel Xeon)."]}